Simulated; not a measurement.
{"formula": "La3NiAlS7", "space_group": "P6_3", "property": "refractive index and optical absorption", "method": {"name": "r²SCAN by independent particles, moved to HSE06's gap, without excitons, local fields, phonons or spin–orbit coupling", "program": "dft", "known_error": "We have no test on magnets, and in our tests on 54 other crystals with direct gaps over 1.2 eV, it missed the refractive index measured below the gap by 3% on average."}, "notes": ["In a magnet one shift for all transitions is crude, and those within an ion's own shell, which colour many such crystals, are missing. r²SCAN misplaces the f levels of La, so the transitions from or to them are unreliable.", "HSE06 can open a false gap in a magnetic chalcogenide, pnictide or intermetallic compound of V, Cr, Fe, Co or Ni that is really a metal, or make a real gap far too wide: in one of our tests three times the measured one.", "The onsets share the error of HSE06's gap. In our tests on 44 magnetic insulators of 3d metals, HSE06 missed the measured gap, mostly an edge of absorption, by 0.7 eV on average, and was usually too wide.", "Coordinates of k are in the reciprocal axes of the conventional cell.", "The remaining notes are on the crystal's structure and ground state.", "r²SCAN can choose the wrong magnetic order, or give one to a crystal that really has none."], "caution": "The crystal's structure or ground state is in some doubt; see the notes after the results.", "values": {"refractive_index_at_long_wavelengths": 2.41, "electronic_permittivity": 5.82, "refractive_index_at_589_nm": 2.53, "refractive_index_at_589_nm_by_polarisation": {"across c": 2.52, "along c": 2.55}, "birefringence_at_long_wavelengths": 0.012, "birefringence_at_589_nm": 0.034, "abbe_number": 14, "onset_of_direct_absorption_at_1_per_μm_eV": 3.08, "onset_above_band_gap_eV": 0.1, "onset_of_direct_absorption_at_10_per_μm_eV": 3.15, "direct_absorption_at_589_nm_per_μm": 0, "efficiency_of_an_ideal_solar_cell_0.5_μm_thick_by_direct_absorption_percent": 3.3}, "structure": {"cell": {"a": 10.096, "c": 6.191}, "sites": [["La", "6c", 0.1471, 0.3744, 0], ["Ni", "2a", 0, 0, 0.3124], ["Al", "2b", "1/3", "2/3", 0.4237], ["S", "2b", "1/3", "2/3", 0.7827], ["S", "6c", 0.0893, 0.2223, 0.573], ["S", "6c", 0.0988, 0.5765, 0.2808]], "relaxed_in": "r²SCAN", "starting_structure": "a calculated one from the Materials Project"}, "ground_state": {"method": "r²SCAN", "program": "dft", "energy_above_hull_meV_per_atom": 0, "magnetic_order": "antiferromagnetic"}, "notes_on_the_results": {"notes": ["Every transition is moved up by 1.32 eV, which makes the least direct gap 3.08 eV, as in HSE06. The band gap in HSE06 is 2.98 eV, and without phonons nothing is absorbed between the two.", "The transition across r²SCAN's least direct gap, at a point near k = (0.17, 0.08, 0.29), is weak: its Kane energy 2|p|²/m is 0.04 eV, as a mean over polarisations (0.02 across c and 0.09 along c). The first transition at that point whose mean Kane energy is 1 eV or more lies 2.47 eV higher. But absorption is strong just above that gap, so the transition across the least direct gap doesn't describe the edge.", "Up to 10 eV, the mean ε₂, smoothed, has peaks of 1.4 at 3.2 eV, 8.2 at 5.7 eV and 9.0 at 8.0 eV.", "Sunlight (AM1.5G) offers 2.0 mA/cm² above the band gap of 2.98 eV, of which a film 500 nm thick on a mirror, with no reflection at its front, absorbs 1.4. With only the radiative loss of a perfect absorber with that gap, a film's efficiency would be 3.3%.", "The remaining notes are on the crystal's structure and ground state.", "The crystal's relaxation moved far from the starting structure.", "Without a U, the gap in r²SCAN of a compound with moments on an open d shell can be several times too narrow."]}, "run_times": {"this_property": ["HSE06 single point with band energies (24 atoms, 16 k-points, bands at 2 k-points, spin-polarised): 23 min on 16 vCPUs (AMD EPYC).", "r²SCAN single point with independent-particle optics, 2 runs (24 atoms, 96 k-points, spin-polarised): 1.9 min (1 k-point for the optics, 123 empty bands) and 32 min (184 empty bands) on 16 vCPUs (AMD EPYC).", "Together these used 15 vCPU-hours."]}}